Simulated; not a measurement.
{"formula": "Sc5ZrAs6", "space_group": "C2/m", "property": "Bader charges", "method": {"name": "r²SCAN, with Bader's analysis of the density", "program": "our DFT code", "known_error": "In our tests on over 100 crystals, our DFT code's and VASP's mean charges of an element differed by 0.01 e in the median, and by about 0.3 e at most, in perchlorates, where our DFT code's match a calculation with all the electrons."}, "notes": ["A Bader charge is not an oxidation state: in a salt it's usually smaller, and in an alloy it also counts how the atoms share the space.", "Our own script averages the atoms' charges, and gives any maximum of the density on a bond between two like atoms of a non-metal or metalloid to those atoms.", "Electrons between the atoms, as in an electride, count as an atom's unless the density has a maximum there."], "values": {"mean_charges_e": {"Sc": 1.66, "Zr": 1.8, "As": -1.68}, "mean_basin_volumes_Å3": {"Sc": 11.0, "Zr": 14.3, "As": 29.3}}, "structure": {"cell": {"a": 6.698, "b": 11.593, "c": 6.694, "beta": 109.48}, "sites": [["Sc", "2a", 0, 0, 0], ["Sc", "4g", 0, 0.3334, 0], ["Sc", "4h", 0, 0.1667, 0.5], ["Zr", "2d", 0, 0.5, 0.5], ["As", "4i", 0.2499, 0, 0.75], ["As", "8j", 0.2499, 0.1667, 0.2497]], "relaxed_in": "r²SCAN", "starting_structure": "a calculated one from the Alexandria database"}, "ground_state": {"method": "r²SCAN", "program": "our DFT code", "energy_above_hull_meV_per_atom": 0, "magnetic_order": "none"}, "run_times": {"this_property": ["Our DFT code, r²SCAN single point with Bader charges (12 atoms, 448 k-points): 23 s on 16 vCPUs (AMD EPYC)."]}}